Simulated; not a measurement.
{"formula": "Fr2NaCeF6", "space_group": "Fm-3m", "property": "refractive index and optical absorption", "method": {"name": "r²SCAN+U by independent particles, moved to HSE06's gap, without excitons, local fields, phonons or spin–orbit coupling", "program": "dft", "known_error": "We have no test on magnets, and in our tests on 54 other crystals with direct gaps over 1.2 eV, it missed the refractive index measured below the gap by 3% on average."}, "notes": ["In a magnet one shift for all transitions is crude, and those within an ion's own shell, which colour many such crystals, are missing. r²SCAN+U misplaces the f levels of Ce, so the transitions from or to them are unreliable.", "Spin–orbit coupling, which is left out, splits a partly filled f shell, and may change the gap and this spectrum markedly.", "The onsets share the error of HSE06's gap. We have no test on such magnets, and in our tests on 44 magnetic insulators of 3d metals HSE06 missed the measured gap by 0.7 eV on average.", "The remaining notes are on the crystal's structure and ground state.", "Nearly all the compounds of Fr from which the hull is built are copies of like elements' compounds, so a missing competing phase is likelier than usual.", "In our tests on UO₂, CeO₂ and CeF₃, the gap in r²SCAN+U was about 1 to 3 eV too narrow (against the measured gaps in Chen and Kaltsoyannis, J. Phys. Chem. C 126, 11426, 2022; Lukens et al., Chemical Science, 2023; and Itoh et al., Journal of Luminescence, 2009).", "r²SCAN+U can choose the wrong magnetic order, or give one to a crystal that really has none."], "caution": "The crystal's structure or ground state is in some doubt; see the notes after the results.", "structure": {"cell": {"a": 9.305}, "sites": [["Fr", "8c", 0.25, 0.25, 0.25], ["Na", "4a", 0, 0, 0], ["Ce", "4b", 0.5, 0.5, 0.5], ["F", "24e", 0.2526, 0, 0]], "relaxed_in": "r²SCAN+U (U = 1 eV on Ce)", "starting_structure": "a guess, made by putting other elements into another crystal's structure, with its cell estimated from like compounds, by learned potentials and a fit to DFT's volumes"}, "values": {"refractive_index_at_long_wavelengths": 1.54, "electronic_permittivity": 2.36, "refractive_index_at_589_nm": 1.55, "abbe_number": 80, "onset_of_direct_absorption_at_1_per_μm_eV": 5.63, "onset_above_band_gap_eV": 1.53, "onset_of_direct_absorption_at_10_per_μm_eV": 5.74, "direct_absorption_at_589_nm_per_μm": 0, "efficiency_of_an_ideal_solar_cell_0.5_μm_thick_by_direct_absorption_percent": 0.0}, "ground_state": {"method": "r²SCAN+U", "program": "dft", "energy_above_hull_meV_per_atom": 0, "magnetic_order": "ferromagnetic", "kind_of_order_is_decided_in_this_method": false}, "notes_on_the_results": {"notes": ["Every transition is moved up by 1.75 eV, which makes the least direct gap 4.12 eV, as in HSE06. That is also its band gap, to within 0.02 eV.", "The transition across r²SCAN+U's least direct gap, at L, is forbidden or nearly so: its Kane energy 2|p|²/m is under 0.01 eV. No transition at that point up to 3.0 eV higher has a mean Kane energy of 1 eV.", "Direct absorption that is under 1 per μm, but can still matter in a thick piece, begins at the least direct gap of 4.12 eV.", "Up to 11 eV, the mean ε₂, smoothed by 0.1 eV, has a peak of 0.51 at 5.8 eV.", "The remaining notes are on the crystal's structure and ground state.", "The magnetic order is undecided, since the lowest states are too close to rank with confidence."]}, "run_times": {"this_property": ["HSE06 single point (10 atoms, 4×4×4 k-mesh, spin-polarised): 44 s on 16 vCPUs (AMD EPYC).", "r²SCAN+U single point with independent-particle optics, 2 runs (10 atoms, 6×6×6 k-mesh, spin-polarised): 36 s (1 k-point for the optics, 29 empty bands) and 2.1 min (52 empty bands, k·p interpolation between the k-points) on 4 vCPUs.", "Together these used 23 vCPU-minutes."]}}